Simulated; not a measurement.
{"formula": "PdSiF6", "space_group": "R-3", "property": "Bader charges", "method": {"name": "r²SCAN, with Bader's analysis of the density", "program": "our DFT code", "known_error": "In our tests on over 100 crystals, our DFT code's and VASP's mean charges of an element differed by 0.01 e in the median, and by about 0.3 e at most, in perchlorates, where our DFT code's match a calculation with all the electrons."}, "notes": ["A Bader charge is not an oxidation state: in a salt it's usually smaller, and in an alloy it also counts how the atoms share the space.", "Our own script averages the atoms' charges, and gives any maximum of the density on a bond between two like atoms of a non-metal or metalloid to those atoms.", "The remaining notes are on the crystal's structure and ground state.", "r²SCAN can choose the wrong magnetic order, or give one to a crystal that really has none."], "caution": "The crystal's structure or ground state is in some doubt; see the notes after the results.", "values": {"mean_charges_e": {"Pd": 1.44, "Si": 3.42, "F": -0.81}, "mean_basin_volumes_Å3": {"Pd": 14.7, "Si": 2.3, "F": 12.7}}, "structure": {"cell": {"a": 4.914, "c": 13.374}, "sites": [["Pd", "3a", 0, 0, 0], ["Si", "3b", 0, 0, 0.5], ["F", "18f", -0.0028, 0.2804, 0.5729]], "relaxed_in": "r²SCAN", "starting_structure": "a calculated one from the Alexandria database"}, "ground_state": {"method": "r²SCAN", "program": "our DFT code", "energy_above_hull_meV_per_atom": 0, "magnetic_order": "ferromagnetic", "kind_of_order_is_decided_in_this_method": false}, "notes_on_the_results": {"notes": ["The remaining notes are on the crystal's structure and ground state.", "The magnetic order is undecided, since the lowest states are too close to rank with confidence.", "The gap depends on the order: in r²SCAN and on the same k-points, another state, with opposed spins and no net moment, has a gap that is 0.05 eV wider.", "Without a U, the gap in r²SCAN of a compound with moments on an open d shell can be several times too narrow."]}, "run_times": {"this_property": ["Our DFT code, r²SCAN single point with Bader charges (8 atoms, 8×8×8 k-mesh, spin-polarised): 32 s on 4 vCPUs (AMD EPYC)."]}}